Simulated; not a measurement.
{"formula": "LaTe3", "space_group": "Cmcm", "property": "phonon-limited electrical resistivity", "method": {"name": "An attempt at harmonic phonons and their coupling to the electrons by linear response in r²SCAN, without spin–orbit coupling", "program": "dft", "known_error": "In our tests, several metals that have been made had an imaginary phonon in PBEsol, and of the 48 that didn't, three had one in r²SCAN."}, "notes": ["The second relaxation and the linear response have no dispersion forces."], "values": {"resistivity_300K_microohm_cm": null}, "structure": {"cell": {"a": 4.432, "b": 26.629, "c": 4.384}, "sites": [["La", "4c", 0, 0.1693, 0.25], ["Te", "4c", 0, 0.2956, 0.25], ["Te", "4c", 0, 0.5709, 0.25], ["Te", "4c", 0, 0.9295, 0.25]], "relaxed_in": "r²SCAN+rVV10", "starting_structure": "a calculated one from the Materials Project"}, "ground_state": {"method": "r²SCAN+rVV10", "program": "dft", "energy_above_hull_meV_per_atom": 0, "magnetic_order": "none"}, "notes_on_the_results": {"notes": ["No value is given. In r²SCAN it has an imaginary harmonic phonon, of 4.1i meV at q = (0, 0, 0.33) in the reciprocal axes of the cell that is given. The crystal may distort, or be held by its atoms' own motion, or the functional may be wrong. A mode this small can also come from too few k-points. Over the two modes of that frequency, Te has 99% of the atoms' mean square displacement. That displacement is 100% along a. Of the mean square motion between Te and its nearest neighbours (La and Te), 46% is along the bonds and the rest across them. For the linear response, the crystal was first relaxed again in r²SCAN, where its volume is 3.1% larger."]}, "run_times": {"this_property": ["r²SCAN single point (8 atoms, 48 k-points): 4 s on 4 vCPUs (AMD EPYC).", "r²SCAN relaxation, 2 runs (8 atoms, 6 steps): 13 s (144 k-points) and 30 s (495 k-points) on 16 vCPUs (Intel Xeon).", "r²SCAN DFPT electron–phonon coupling with its ground state, Boltzmann resistivity and Eliashberg equations, stopped early after an imaginary phonon (8 atoms, 243 k-points, 9-point q-mesh): 3.0 min on 60 vCPUs (Intel Xeon).", "Together these used 3.2 vCPU-hours."]}}